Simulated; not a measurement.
{"formula": "Ca2MnRh2", "space_group": "C2/c", "property": "magnetocrystalline anisotropy and orbital moments", "method": {"name": "r²SCAN with spin–orbit coupling, in the projected form, by second variation, summed by tetrahedra", "program": "dft", "known_error": "On 20 ferromagnetic metals in our tests, given their measured structures and orders, it had the measured easy direction for 16 and the anisotropy constant within a factor of two for 10, but another order can reverse its sign. r²SCAN has no unique form for spins that can tilt. On 60 random magnets with small cells, in the DFT code but with smearing, older PAW data and coarser k-meshes, the spin–orbit part in its multicollinear form, which we trust less, differed from the projected form's by a median of 21%, and had the other sign for 6. In the projected form, second variation came within 10% of self-consistent runs for 56 of the 58 of those that had both."}, "notes": ["In the calculated order, spins are opposed in all of the Mn–Mn pairs at 3.99 Å and in none at 5.68 Å. The real crystal's pattern can be another.", "The anisotropy is for 0 K, and includes the dipolar energy. We haven't tested the orbital moments against measurements.", "The remaining notes are on the crystal's structure and ground state.", "r²SCAN can give a metal moments that are too large, or that the real one lacks, and can choose the wrong order."], "structure": {"cell": {"a": 9.851, "b": 5.675, "c": 7.651, "beta": 102.74}, "sites": [["Ca", "8f", 0.1488, 0.1349, 0.1466], ["Mn", "4e", 0, 0.5984, 0.25], ["Rh", "8f", 0.1327, 0.3562, 0.5041]], "relaxed_in": "r²SCAN", "starting_structure": "a calculated one from the Alexandria database"}, "values": {"anisotropy_constant_MJ_per_m3": 0.33, "anisotropy_energy_meV_per_magnetic_atom": 0.22, "easy_axis": "[1 0 0.95]", "hard_axis": "[−0.48 0 1]", "direction_is_clear_of_the_k_point_error": true, "orbital_moments_μB": {"spins along [1 0 0.95]": {"Mn": 0.024}, "spins along b": {"Mn": 0.026}}}, "ground_state": {"method": "r²SCAN", "program": "dft", "energy_above_hull_meV_per_atom": 0, "magnetic_order": "antiferromagnetic"}, "notes_on_the_results": {"notes": ["Spin–orbit coupling is added to the collinear state by second variation. In r²SCAN the spin moments within atomic spheres are Ca ±0.05, Mn ±3.81 μB.", "The easiest direction is [1 0 0.95]. Spins along b cost 0.217 meV per magnetic atom more, and along [−0.48 0 1], the hardest, 0.411. The barrier between the first two is K = 0.333 MJ/m³, to within about 0.027 from the k-points and how they are summed.", "In meV per magnetic atom, the energy along b less that along [1 0 0.95] is made of +0.225 from spin–orbit coupling in second variation with smearing, +0.006 from removing the smearing and −0.015 from the dipolar fields between the atoms (without a sample's shape). Half the change in each element's spin–orbit energy is Ca +0.003, Mn −0.078, Rh +0.304. That splits what two elements cause together equally between them, and would add up to the first part if second order were exact.", "Orbital moments are means over a site's atoms, projected on orthogonalised (Löwdin) atomic orbitals, in second variation, and positive where parallel to the atom's spin.", "The dipolar part is summed over the spin density of the run without spin–orbit coupling. It leaves out each atom's field on itself, taking an atom to be all the points that lie nearest to it. With touching spheres as the atoms, it would be −0.020 meV per magnetic atom, in place of −0.015.", "In its projected form, r²SCAN sees the spin density only along the direction that is being tested, so a tilt of the spins away from that direction has no exchange field.", "The finest k-mesh has 5,292 points. The directions' energies are summed on it by tetrahedra, which have no smearing but converge more slowly with the k-mesh. The density, the spin and orbital moments and the elements' shares have a Gaussian smearing of 0.1 eV. The PAW data and the cutoff, of 528 eV, are the defaults of the DFT code."]}, "run_times": {"this_property": ["r²SCAN single point (10 atoms, 196 k-points, spin-polarised): 2.0 min on 8 vCPUs (Intel Xeon).", "NumPy and SciPy, dipolar sum over the spin density: 10 s on 8 vCPUs (Intel Xeon).", "r²SCAN single point with force-theorem magnetic anisotropy, continued from the converged state, 2 runs (10 atoms, 196 k-points, spin-polarised): 24 min (1,568-point k-mesh for the non-self-consistent bands) and 52 min (5,292-point k-mesh for the non-self-consistent bands) on 8 vCPUs (Intel Xeon).", "Together these used 10 vCPU-hours."]}}